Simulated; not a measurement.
{"formula": "RbCuZrSe3", "space_group": "Cmcm", "property": "the band gap in LAK, TASK, mTASK or HLE17, semilocal stand-ins for a hybrid", "method": {"name": "a meta-GGA made for gaps, starting from the crystal as relaxed in r²SCAN+rVV10", "program": "VASP 6.6.1", "settings": {"functional": "TASK"}, "run_in": "TASK", "in_general": "Each meta-GGA is self-consistent on the ground state's structure and magnetic order, without spin–orbit coupling. Against measured gaps, our mean signed errors for s–p semiconductors and for insulators over 4.5 eV were: TASK +0.1 and −0.5 eV, mTASK +0.4 and +0.5, LAK −0.2 and −2.4, HLE17 −0.3 and −1.7, and r²SCAN −0.6 and −2.5. All were low for oxides with empty d shells, and TASK averaged −0.7 in oxides and fluorides. VASP gives the levels, and our own scripts find the band edges. Any check in GPAW calls Libxc through a wrapper of our own for LAK and HLE17, and makes some of its PAW files afresh."}, "values": {"band_gap_in_TASK_in_eV": 0.87, "excess_of_the_least_direct_gap_over_the_band_gap_in_TASK_in_eV": 0}, "structure": {"cell": {"a": 3.891, "b": 15.067, "c": 10.187}, "sites": [["Rb", "4c", 0, 0.2543, 0.25], ["Cu", "4c", 0, 0.5346, 0.25], ["Zr", "4a", 0, 0, 0], ["Se", "4c", 0, 0.9374, 0.25], ["Se", "8f", 0, 0.3791, 0.5518]], "relaxed_in": "r²SCAN+rVV10", "starting_structure": "a calculated one from the Alexandria database"}, "notes_on_the_results": {"notes": ["Band gap in TASK, by VASP, on the structure that r²SCAN+rVV10 gave: 0.87 eV, direct, at Γ.", "Band gap in r²SCAN+rVV10 itself, by our DFT code in the ground state: 0.48 eV, direct, at Γ."]}, "run_times": {"this_calculation": ["VASP, TASK ground state and band-edge search (12 atoms, 81 k-points): 10 min on 16 vCPUs (AMD EPYC)."]}}